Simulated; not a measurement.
{"formula": "La2MgMoO6", "space_group": "P-1", "property": "infrared spectrum", "method": {"name": "r²SCAN+U (U = 2.7 eV on Mo), from the harmonic vibrations at Γ and the Born charges, with those charges from Berry phases, and with the electronic permittivity in HSE06", "program": "dft", "known_error": "In our tests of r²SCAN on 200 measured infrared and Raman lines of 41 crystals, half of the frequencies were within 1.6% and nine in ten within 7%, soft ones worst, but no intensity was compared with a measurement; none of those tests was on a magnet."}, "notes": ["In our tests HSE06's electronic permittivity was 5% below the measured one in MnO, and 7 to 25% below PBEsol+U's in four oxides.", "By symmetry, the optical modes are 12Ag, seen in Raman spectra alone; and 15Au, seen in infrared spectra alone.", "Only a few kinds of bond are examined in naming a mode's motion, so it may also stretch others.", "The lines are at their harmonic, transverse frequencies. Stability away from Γ wasn't calculated. Intensities are areas, averaged over directions and for a mole of the formula as it's written. A relative one has the largest as 100, and is null where symmetry forbids the line. Only the main shares of the kinetic energy are given.", "The remaining notes are on the crystal's structure and ground state.", "The gap in r²SCAN+U may be too narrow, but a U on Mo or W can also open a gap in a crystal that is really a metal.", "r²SCAN+U can choose the wrong magnetic order, or give one to a crystal that really has none."], "caution": "The crystal's structure or ground state is in some doubt; see the notes after the results.", "structure": {"cell": {"a": 5.607, "b": 5.604, "c": 5.598, "alpha": 90.17, "beta": 118.8, "gamma": 119.79}, "sites": [["La", "2i", 0.4898, 0.7377, 0.2357], ["Mg", "1a", 0, 0, 0], ["Mo", "1g", 0, 0.5, 0.5], ["O", "2i", 0.0138, 0.6993, 0.8088], ["O", "2i", 0.0888, 0.8392, 0.3488], ["O", "2i", 0.4966, 0.3063, 0.1987]], "relaxed_in": "r²SCAN+U (U = 2.7 eV on Mo)", "starting_structure": "a calculated one from the Alexandria database"}, "values": {"infrared_active_lines": 15, "strongest_line_cm-1": 361, "its_intensity_km_per_mol": 1805, "total_intensity_km_per_mol": 9594, "highest_polar_longitudinal_frequency_cm-1": 707, "lines": [{"frequency_cm-1": 98, "symmetry": "Ag", "relative_intensity": null, "raman_active": true, "kinetic_energy": "La 66%, O 34%"}, {"frequency_cm-1": 103, "symmetry": "Ag", "relative_intensity": null, "raman_active": true, "kinetic_energy": "O 90%"}, {"frequency_cm-1": 113, "symmetry": "Au", "relative_intensity": 42, "raman_active": false, "kinetic_energy": "O 45%, La 37%, Mo 16%"}, {"frequency_cm-1": 131, "symmetry": "Ag", "relative_intensity": null, "raman_active": true, "kinetic_energy": "La 97%"}, {"frequency_cm-1": 158, "symmetry": "Ag", "relative_intensity": null, "raman_active": true, "kinetic_energy": "La 92%"}, {"frequency_cm-1": 160, "symmetry": "Au", "relative_intensity": 32, "raman_active": false, "kinetic_energy": "La 42%, O 28%, Mo 27%"}, {"frequency_cm-1": 173, "symmetry": "Ag", "relative_intensity": null, "raman_active": true, "kinetic_energy": "O 67%, La 33%"}, {"frequency_cm-1": 182, "symmetry": "Au", "relative_intensity": 34, "raman_active": false, "kinetic_energy": "La 42%, Mo 28%, O 24%"}, {"frequency_cm-1": 232, "symmetry": "Au", "relative_intensity": 5, "raman_active": false, "kinetic_energy": "O 82%"}, {"frequency_cm-1": 262, "symmetry": "Au", "relative_intensity": 19, "raman_active": false, "kinetic_energy": "O 83%"}, {"frequency_cm-1": 293, "symmetry": "Au", "relative_intensity": 58, "raman_active": false, "kinetic_energy": "O 62%, Mo 37%"}, {"frequency_cm-1": 313, "symmetry": "Au", "relative_intensity": 78, "raman_active": false, "kinetic_energy": "O 71%, Mo 24%"}, {"frequency_cm-1": 314, "symmetry": "Ag", "relative_intensity": null, "raman_active": true, "kinetic_energy": "O 99%"}, {"frequency_cm-1": 336, "symmetry": "Au", "relative_intensity": 4, "raman_active": false, "kinetic_energy": "Mg 77%, Mo 19%", "motion": "stretches Mg–O"}, {"frequency_cm-1": 354, "symmetry": "Ag", "relative_intensity": null, "raman_active": true, "kinetic_energy": "O 99%"}, {"frequency_cm-1": 358, "symmetry": "Ag", "relative_intensity": null, "raman_active": true, "kinetic_energy": "O 99%"}, {"frequency_cm-1": 361, "symmetry": "Au", "relative_intensity": 100, "raman_active": false, "kinetic_energy": "O 62%, Mo 29%"}, {"frequency_cm-1": 378, "symmetry": "Au", "relative_intensity": 14, "raman_active": false, "kinetic_energy": "Mg 89%", "motion": "stretches Mg–O"}, {"frequency_cm-1": 386, "symmetry": "Au", "relative_intensity": 16, "raman_active": false, "kinetic_energy": "Mg 83%", "motion": "stretches Mg–O"}, {"frequency_cm-1": 400, "symmetry": "Au", "relative_intensity": 3, "raman_active": false, "kinetic_energy": "O 95%"}, {"frequency_cm-1": 428, "symmetry": "Ag", "relative_intensity": null, "raman_active": true, "kinetic_energy": "O 100%"}, {"frequency_cm-1": 526, "symmetry": "Ag", "relative_intensity": null, "raman_active": true, "kinetic_energy": "O 100%", "motion": "stretches Mo–O"}, {"frequency_cm-1": 538, "symmetry": "Au", "relative_intensity": 40, "raman_active": false, "kinetic_energy": "O 92%", "motion": "stretches Mo–O"}, {"frequency_cm-1": 538, "symmetry": "Ag", "relative_intensity": null, "raman_active": true, "kinetic_energy": "O 100%", "motion": "stretches Mo–O and Mg–O"}, {"frequency_cm-1": 546, "symmetry": "Au", "relative_intensity": 48, "raman_active": false, "kinetic_energy": "O 89%", "motion": "stretches Mo–O and Mg–O"}, {"frequency_cm-1": 588, "symmetry": "Au", "relative_intensity": 39, "raman_active": false, "kinetic_energy": "O 93%", "motion": "stretches Mo–O and Mg–O"}, {"frequency_cm-1": 717, "symmetry": "Ag", "relative_intensity": null, "raman_active": true, "kinetic_energy": "O 100%", "motion": "stretches Mo–O and Mg–O"}]}, "ground_state": {"method": "r²SCAN+U", "program": "dft", "energy_above_hull_meV_per_atom": 0, "magnetic_order": "antiferromagnetic"}, "notes_on_the_results": {"notes": ["The Born charges, as means over directions and each element's atoms, are 4.29 for La, 2.42 for Mg, 4.34 for Mo and −2.56 for O. A line's dipole needn't follow from the mean Born charges, since their principal values run from 3.30 to 4.96 for Mo and from −3.54 to −1.89 for O.", "The remaining notes are on the crystal's structure and ground state.", "Learned potentials relaxed some other structures of this formula and put them higher, and DFT didn't calculate them, so one may still be lower."]}, "run_times": {"this_property": ["r²SCAN+U finite-difference Γ-point phonons with their ground state (20 atoms, 60 k-points, spin-polarised): 9.3 min on 16 vCPUs (AMD EPYC).", "r²SCAN+U single point with Berry-phase polarisation, 31 runs (20 atoms, 120 k-points, spin-polarised): 20 to 55 s each on 16 vCPUs (AMD EPYC), summing to 24 min.", "HSE06 single point (20 atoms, 24 k-points, spin-polarised): 7.9 min on 16 vCPUs (AMD EPYC).", "HSE06 DFPT permittivity and Born charges with their ground state (20 atoms, 24 k-points, further k-points of its own for the field's response, spin-polarised): 5.9 min on 32 vCPUs (AMD EPYC).", "Together these used 14 vCPU-hours."]}}